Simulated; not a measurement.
{"property": "hyperfine couplings of a paramagnetic defect, as ESR and ENDOR would see them", "host": "zinc-blende GaP", "formula": "GaP", "defect": "N on a site of P next to a vacancy of Ga", "symbol": "N_P–v_Ga", "charge": -1, "spin_S": "1", "method": "Every coupling is calculated by DFT, and not measured, in the plane-wave PAW program VASP 6.6.1 (a patched build), with the tensors as in Szász, Hornos, Marsman and Gali (Phys. Rev. B 88, 075202). Each is under its method's name: the screened hybrid HSE06; DD-PBE0, an unscreened hybrid with a share of 1/ε∞ = 0.107 of exact exchange (with ε∞ from r²SCAN in our DFT code); the meta-GGA r²SCAN; or the GGA PBEsol. With less exact exchange a trapped carrier tends to spread further. The cell has 216 sites, on r²SCAN's lattice from our DFT code, with one mean-value k-point, a cutoff of 400 eV and the PAW files Ga_GW, N and P_GW. The starting structure and the spin came from an earlier search over sites, shapes and spins, in r²SCAN and HSE06 in our DFT code. HSE06 relaxed it at that spin, aiming at forces under 0.05 eV/Å. Each method was then made self-consistent at that one structure and spin, from HSE06's orbitals. To show the one k-point's error, which is probably smaller in the hybrids, PBEsol was also run on a 2×2×2 Monkhorst–Pack mesh. The contact term includes VASP's perturbative term for the core's polarisation at N, which VASP finds with a GGA's potential in every method. It leaves out the frozen core's polarisation at Ga and P. No quadrupole coupling is given for Ga, as the field gradient there depends too much on the PAW file or on spin–orbit coupling. The calculation is scalar-relativistic, with no spin–orbit coupling, and so has no g shift and no orbital term. It has no vibrations either. Nuclear spins, moments and abundances are from EasySpin's table, after Stone (IAEA INDC(NDS)-0658 and 0650).", "lab_check": "For nuclei other than transition-metal guests' own, the method passed its check against 73 measured couplings of 45 centres: HSE06's median error in a coupling's size was 7%, with 65 within 30%. DD-PBE0's was 7%, r²SCAN's 10% and PBEsol's 19%. HSE06's median error in 16 measured quadrupole couplings' sizes was 8%, and 58 of 71 centres had the point group of their source's model. Signs weren't checked, and many of the measured values were read from abstracts or from others' tables. Another 8 measured centres have no finished calculation.", "known_error": "In tests in HSE06 on a few centres, the largest coupling of the atom with the most spin changed by up to 7% in a cell twice as large (5 centres, in SiC, AlN, Si₃N₄ and HfO₂), by up to 3% with a higher cutoff and finer grids (9 centres), and by under 1% when relaxed further (10). In the first two of those tests, weaker couplings changed by up to 11% and 6%. All of those were at the Γ point. For five more centres in smaller cells of InGaZnO₄, In₂O₃ and ZnO, three of them at a mean-value point, the higher cutoff and finer grids changed none by over 4%. In narrower gaps the spin reaches further, and the errors are larger: for Se⁺ in Si, in PBEsol, 512 sites on a mesh changed the nearest Si's coupling by about 20%, and a weaker one by over a factor of two. Each PAW file was tested on a few small radicals or free ions, against all-electron X2C in PySCF in the same functional, with the coupling's operator by our own code. Each isotope below has VASP's error in a for the worst test with s-like spin, and for the worst with pure p or d spin, whose a comes from polarisation alone, where there was such a test. Those errors are percentages of the all-electron HSE06 value, and a positive one lies on the side away from zero. With p or d spin, much of r²SCAN's and PBEsol's difference from HSE06 in a is this error in the core's treatment, so b and the atoms' spins compare the functionals more fairly. The field gradients weren't tested in that way. Quadrupole couplings of B, Zn, Ga, Ge and In may be somewhat off. Searching 61 defects again, with three times the random moves, found a lower state at 7 of their 183 stable charges (4%).", "definitions": "Couplings are for H = S·A·I, with the state's whole spin S, and include the sign of the isotope's magnetic moment. The isotropic part a is the contact term. The axial part b is half of the dipolar principal value of largest size, so an axial tensor has a + 2b along its axis and a − b across it. At g = 2, 28.0 MHz splits a line by 1 mT. Vzz is the electric field gradient's principal value of largest size, and η is |Vxx − Vyy|/|Vzz|. In the methods other than HSE06, b and Vzz are from the principal values whose axes lie nearest to HSE06's. An atom's spin is the net spin, in electrons, of all the space that is nearer to it than to any other atom, so a vacancy's is shared among its neighbours. The parts by angular momentum are those within its PAW sphere, which misses much of a diffuse orbital and can take in some of a neighbour's. Places are in Å from the defect's middle. They and the axes are in the Cartesian frame of the primitive cell below. A small v is a vacancy.", "structure_in_HSE06": {"in_words": "One N lies 0.39 Å from a 4-fold site of P, with 3 Ga at 1.91 Å. A 4-fold site of Ga is empty, 2.75 Å from the N.", "atoms_as_element_x_y_z_spin": ["N -0.79 0.79 -0.79 0.00", "Ga 0.52 1.78 -1.78 0.00", "Ga -1.78 -0.52 -1.78 0.00", "Ga -1.78 1.78 0.52 0.00", "P 2.11 0.45 2.11 0.47", "P 2.11 -2.11 -0.45 0.47", "P -0.45 -2.11 2.11 0.47"]}, "spin_on_all_atoms_by_element": {"HSE06": {"Ga": 0.17, "N": 0.0, "P": 1.83}, "DD-PBE0": {"Ga": 0.19, "N": 0.01, "P": 1.8}, "r²SCAN": {"Ga": 0.15, "N": 0.01, "P": 1.84}, "PBEsol": {"Ga": 0.23, "N": 0.01, "P": 1.76}, "PBEsol on the mesh": {"Ga": 0.25, "N": 0.03, "P": 1.73}}, "isotopes": {"¹⁴N": {"I": "1", "γ/2π_MHz/T": 3.078, "Q_barn": 0.02044, "natural_abundance_percent": 99.632, "tests_on_radicals": {"with s-like spin": {"all_electron_a_in_HSE06_MHz": 127, "VASP's_error_percent": {"HSE06": 2, "r²SCAN": 13, "PBEsol": 5}}, "with pure p spin": {"all_electron_a_in_HSE06_MHz": 26.2, "VASP's_error_percent": {"HSE06": 6, "r²SCAN": 67, "PBEsol": 22}}, "VASP's_error_in_b_in_HSE06_percent": 3}}, "³¹P": {"I": "1/2", "γ/2π_MHz/T": 17.251, "natural_abundance_percent": 100.0, "tests_on_radicals": {"with s-like spin": {"all_electron_a_in_HSE06_MHz": 1159, "VASP's_error_percent": {"HSE06": 2, "r²SCAN": -4, "PBEsol": 3}}, "with pure p spin": {"all_electron_a_in_HSE06_MHz": 131, "VASP's_error_percent": {"HSE06": 14, "r²SCAN": -21, "PBEsol": 31}}, "VASP's_error_in_b_in_HSE06_percent": -1}}, "⁶⁹Ga": {"I": "3/2", "γ/2π_MHz/T": 10.248, "Q_barn": 0.171, "natural_abundance_percent": 60.108, "tests_on_radicals": {"with s-like spin": {"all_electron_a_in_HSE06_MHz": 1783, "VASP's_error_percent": {"HSE06": 1, "r²SCAN": -4, "PBEsol": 1}}, "with pure p spin": {"all_electron_a_in_HSE06_MHz": -310, "VASP's_error_percent": {"HSE06": 6, "r²SCAN": 39, "PBEsol": 2}}, "VASP's_error_in_b_in_HSE06_percent": 3}}}, "about_the_shells": "No symmetry was imposed on the runs. The approximate point group has those of the crystal's operations that keep the nearby atoms within 0.07 Å (0.2 Å in a flexible network, if its bonds match), and the main spins and their couplings within 15%, in HSE06 or on a mesh if one was run. Spins and tensors are averaged over it, since the supercell and its k-point often have less symmetry than the defect. Where they split like nuclei by more than that, the group found is too low. A shell is the nuclei of one element that lie about as far from the defect's middle and whose principal values match within about 5% of the largest, by symmetry or by chance. Its values are their mean, and its place, neighbours and axis are those of one of them. Only the defect's own atoms, those with the most spin and the most strongly coupled are given, and none that lies nearly as close to the defect's image in the next cell. The values are for one frozen structure, whose spin can be gathered on fewer atoms than ESR finds. A real centre that hops or tunnels between like distortions shows their average, and one on another of the host's sites may differ.", "approximate_point_group": "C3v", "shells": [{"nucleus": "¹⁴N", "count": 1, "role": "the defect's own", "place_Å": "-0.79 0.79 -0.79", "from_the_nearest_atom_with_the_most_spin_Å": 4.12, "neighbours": "3 Ga at 1.91 Å", "spin_on_each_atom": {"HSE06": 0.004, "DD-PBE0": 0.005, "r²SCAN": 0.005, "PBEsol": 0.006, "PBEsol on the mesh": 0.026}, "spin_in_its_sphere_in_HSE06": {"p": 0.002}, "isotropic_a_MHz": {"HSE06": -0.39, "DD-PBE0": -0.29, "r²SCAN": -0.18, "PBEsol": -0.2, "PBEsol on the mesh": 0.14}, "core's_part_of_a_in_HSE06_MHz": -0.09, "axial_b_MHz": {"HSE06": -0.01, "DD-PBE0": -0.02, "r²SCAN": -0.02, "PBEsol": -0.04, "PBEsol on the mesh": 0.39}, "principal_values_in_HSE06_MHz": [-0.41, -0.39, -0.39], "quadrupole_coupling_eQVzz/h_MHz": {"HSE06": -3.39, "DD-PBE0": -3.29, "r²SCAN": -3.24, "PBEsol": -3.07, "PBEsol on the mesh": -3.04}, "η_in_HSE06": 0.0}, {"nucleus": "³¹P", "count": 3, "role": "the one with the most spin in HSE06", "place_Å": "2.11 -2.11 -0.45", "neighbours": "3 Ga at 2.34 to 2.36 Å", "spin_on_each_atom": {"HSE06": 0.469, "DD-PBE0": 0.433, "r²SCAN": 0.442, "PBEsol": 0.375, "PBEsol on the mesh": 0.373}, "spin_in_its_sphere_in_HSE06": {"s": 0.029, "p": 0.249, "d": -0.001}, "isotropic_a_MHz": {"HSE06": 257, "DD-PBE0": 220, "r²SCAN": 270, "PBEsol": 202, "PBEsol on the mesh": 205}, "axial_b_MHz": {"HSE06": 78.1, "DD-PBE0": 71.5, "r²SCAN": 71.8, "PBEsol": 59.8, "PBEsol on the mesh": 59.6}, "principal_values_in_HSE06_MHz": [413, 180, 177], "axis_of_b_in_HSE06": "-0.55 0.55 0.63"}, {"nucleus": "³¹P", "count": 6, "place_Å": "4.85 -2.15 -3.26", "from_the_nearest_atom_with_the_most_spin_Å": 3.93, "neighbours": "4 Ga at 2.36 to 2.39 Å", "spin_on_each_atom": {"HSE06": 0.038, "DD-PBE0": 0.04, "r²SCAN": 0.041, "PBEsol": 0.042, "PBEsol on the mesh": 0.038}, "spin_in_its_sphere_in_HSE06": {"s": 0.002, "p": 0.023}, "isotropic_a_MHz": {"HSE06": 14.9, "DD-PBE0": 13.2, "r²SCAN": 19.2, "PBEsol": 13.9, "PBEsol on the mesh": 15.8}, "axial_b_MHz": {"HSE06": 7.76, "DD-PBE0": 8.16, "r²SCAN": 8.14, "PBEsol": 8.21, "PBEsol on the mesh": 7.34}, "principal_values_in_HSE06_MHz": [30.4, 7.27, 6.93], "axis_of_b_in_HSE06": "-0.64 0.35 0.68"}, {"nucleus": "⁶⁹Ga", "count": 3, "place_Å": "3.51 -3.51 0.81", "from_the_nearest_atom_with_the_most_spin_Å": 2.34, "neighbours": "4 P at 2.34 to 2.37 Å", "spin_on_each_atom": {"HSE06": 0.006, "DD-PBE0": 0.007, "r²SCAN": 0.004, "PBEsol": 0.009, "PBEsol on the mesh": 0.009}, "spin_in_its_sphere_in_HSE06": {"s": -0.003, "p": -0.002, "d": 0.007}, "isotropic_a_MHz": {"HSE06": -23.2, "DD-PBE0": -18.8, "r²SCAN": -21.2, "PBEsol": -13.1, "PBEsol on the mesh": -12.6}, "axial_b_MHz": {"HSE06": 0.87, "DD-PBE0": 0.91, "r²SCAN": 0.68, "PBEsol": 0.89, "PBEsol on the mesh": 0.95}, "principal_values_in_HSE06_MHz": [-24.7, -23.5, -21.5], "axis_of_b_in_HSE06": "0.64 -0.64 0.42"}, {"nucleus": "³¹P", "count": 3, "place_Å": "4.88 0.56 4.88", "from_the_nearest_atom_with_the_most_spin_Å": 3.92, "neighbours": "4 Ga at 2.36 to 2.37 Å", "spin_on_each_atom": {"HSE06": 0.03, "DD-PBE0": 0.032, "r²SCAN": 0.033, "PBEsol": 0.034, "PBEsol on the mesh": 0.034}, "spin_in_its_sphere_in_HSE06": {"s": 0.001, "p": 0.018}, "isotropic_a_MHz": {"HSE06": 10.9, "DD-PBE0": 10.0, "r²SCAN": 14.4, "PBEsol": 10.9, "PBEsol on the mesh": 11.9}, "axial_b_MHz": {"HSE06": 6.14, "DD-PBE0": 6.59, "r²SCAN": 6.57, "PBEsol": 6.82, "PBEsol on the mesh": 6.76}, "principal_values_in_HSE06_MHz": [23.2, 4.89, 4.65], "axis_of_b_in_HSE06": "0.63 0.45 0.63"}, {"nucleus": "⁶⁹Ga", "count": 6, "place_Å": "3.46 1.87 0.79", "from_the_nearest_atom_with_the_most_spin_Å": 2.36, "neighbours": "4 P at 2.36 to 2.39 Å", "spin_on_each_atom": {"HSE06": 0.019, "DD-PBE0": 0.02, "r²SCAN": 0.017, "PBEsol": 0.022, "PBEsol on the mesh": 0.022}, "spin_in_its_sphere_in_HSE06": {"s": -0.001, "p": 0.009, "d": 0.009}, "isotropic_a_MHz": {"PBEsol": -0.06, "PBEsol on the mesh": 3.08}, "axial_b_MHz": {"HSE06": 3.22, "DD-PBE0": 3.2, "r²SCAN": 2.97, "PBEsol": 3.08, "PBEsol on the mesh": 2.92}, "principal_values_in_HSE06_MHz": [-12.0, -10.6, -1.66], "axis_of_b_in_HSE06": "-0.56 -0.58 0.59"}, {"nucleus": "⁶⁹Ga", "count": 3, "place_Å": "3.51 4.64 3.51", "from_the_nearest_atom_with_the_most_spin_Å": 4.64, "neighbours": "4 P at 2.36 to 2.37 Å", "spin_on_each_atom": {"HSE06": -0.001, "DD-PBE0": -0.001, "r²SCAN": -0.001, "PBEsol": 0.0, "PBEsol on the mesh": 0.0}, "spin_in_its_sphere_in_HSE06": {"s": -0.001, "p": -0.002, "d": 0.001}, "isotropic_a_MHz": {"HSE06": -4.81, "DD-PBE0": -4.71, "r²SCAN": -5.45, "PBEsol": -4.48, "PBEsol on the mesh": -4.03}, "axial_b_MHz": {"HSE06": -0.13, "DD-PBE0": -0.13, "r²SCAN": -0.19, "PBEsol": -0.12, "PBEsol on the mesh": -0.12}, "principal_values_in_HSE06_MHz": [-5.07, -4.77, -4.6], "axis_of_b_in_HSE06": "-0.71 0.00 0.71"}, {"nucleus": "⁶⁹Ga", "count": 6, "place_Å": "3.51 -6.24 -1.92", "from_the_nearest_atom_with_the_most_spin_Å": 4.6, "neighbours": "4 P at 2.36 to 2.37 Å", "spin_on_each_atom": {"HSE06": -0.001, "DD-PBE0": -0.001, "r²SCAN": -0.001, "PBEsol": 0.0, "PBEsol on the mesh": 0.0}, "spin_in_its_sphere_in_HSE06": {"s": -0.001, "p": -0.002, "d": 0.001}, "isotropic_a_MHz": {"HSE06": -4.25, "DD-PBE0": -4.23, "r²SCAN": -4.85, "PBEsol": -4.11, "PBEsol on the mesh": -3.79}, "axial_b_MHz": {"HSE06": -0.12, "DD-PBE0": -0.12, "r²SCAN": -0.18, "PBEsol": -0.13, "PBEsol on the mesh": -0.11}, "principal_values_in_HSE06_MHz": [-4.48, -4.21, -4.04], "axis_of_b_in_HSE06": "0.69 -0.05 0.72"}], "zero_field_splitting": {"about": "It's for H = D(Sz² − S(S+1)/3) + E(Sx² − Sy²), and has only the electrons' magnetic dipole interaction, in one spin-polarised determinant. That leaves out spin–orbit coupling, which matters beside heavier atoms, or where two spins share one atom or a diatomic. It isn't corrected for spin contamination, which can change it by tens of per cent. A D or an E under about 150 MHz can be wholly the supercell's, and where E is near D/3, D's sign means little. Unless symmetry makes it zero, a small E beside a large D is rough, and is given only as a bound. It missed its check against 8 measured centres in diamond, SiC and h-BN: HSE06's median error in D's size was 42%, with 6 too large, and PBEsol's was 23%.", "D_MHz": {"HSE06": 808, "DD-PBE0": 771, "r²SCAN": 765, "PBEsol": 727}, "size_of_E_MHz": {"HSE06": 0, "DD-PBE0": 0, "r²SCAN": 0, "PBEsol": 0}, "axis_in_HSE06": "0.58 -0.58 0.58"}, "agreement_between_methods": {"about": "Each is against HSE06. The overlap is 1 − Σ|s − s′|/Σ(|s| + |s′|) over all atoms, and is 1 where their spins are the same. The counts and the mean are over the shells above that have a principal value of 5 MHz or more in HSE06, and the mean is of the changes' sizes, in the principal value whose axis lies nearest to that of HSE06's largest.", "DD-PBE0": {"overlap_of_the_atoms'_spins": 0.95, "shells_with_the_same_sign_of_a": "6 of 6", "same_strongest_shell": true, "mean_change_in_the_largest_principal_value_percent": 10}, "r²SCAN": {"overlap_of_the_atoms'_spins": 0.95, "shells_with_the_same_sign_of_a": "6 of 6", "same_strongest_shell": true, "mean_change_in_the_largest_principal_value_percent": 12}, "PBEsol": {"overlap_of_the_atoms'_spins": 0.86, "shells_with_the_same_sign_of_a": "6 of 6", "same_strongest_shell": true, "mean_change_in_the_largest_principal_value_percent": 25}}, "host_crystal": {"space_group": "F-43m", "primitive_cell_Å": ["2.7260 -2.7260 0.0000", "-2.7260 0.0000 -2.7260", "2.7260 2.7260 0.0000"], "supercell_matrix": [[-3, -6, -3], [-3, 0, 3], [-3, 0, -3]], "nearest_image_Å": 16.4}, "run_times": ["a rough start in PBEsol or PBEsol+U, an HSE06 relaxation, and the couplings in HSE06 and then in the three other methods, and in PBEsol on a mesh, in VASP (215 atoms): 12,830 s on 32 vCPUs (AMD EPYC)."]}